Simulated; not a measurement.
{"formula": "PaNpVO6", "space_group": "P-31c", "property": "magnetic ground state among collinear orders", "method": {"name": "r²SCAN", "program": "dft", "known_error": "On compounds of Ce, Yb and the actinides in our tests, it told rightly whether a magnet has a net moment or is an antiferromagnet in 29 of 41, and gave moments to 30 of 43 that have no magnetic order."}, "notes": ["The moments are spins alone, and a site's is that within a sphere whose radius is about 0.4 of its atom's shortest bond.", "The values with spin–orbit coupling rest on a further run, with no atom moved and the spins started along c. All the others leave it out. A small change in an actinide's spin doesn't show that the coupling matters little.", "Few compounds of Pa have been made, so a missing competing phase is likelier than usual.", "A partly filled 5f shell has several states in r²SCAN, and a calculation can end in one that is up to 0.1 eV per atom above the lowest, with another gap and another ranking of the magnetic orders.", "The moments on neptunium are the spins alone, without the orbital moment, which opposes the spin and is usually as large or larger. The real moments on neptunium, and their order, may be quite different, or they may vanish.", "r²SCAN puts the filled 5f levels of neptunium too high and the empty ones too low, so the real gap may be much wider than r²SCAN's, as it was by 1.5 to 2 eV in our tests of three dioxides."], "caution": "Some of these results are doubtful; see the notes after them.", "values": {"magnetic_order": "ferromagnetic", "kind_of_order_is_decided_in_this_method": true, "net_moment_μB_per_formula_unit": 5.0, "magnetisation_T": 0.47, "site_moments_μB": {"Pa": 0.07, "Np": 2.72, "V": 1.43}, "with_spin_orbit": {"sizes_of_spin_moments_μB": {"Np": 2.58, "V": 1.44}, "net_spin_moment_μB_per_formula_unit": 4.87}, "without_it_on_the_same_k_points": {"sizes_of_spin_moments_μB": {"Np": 2.72, "V": 1.43}, "net_spin_moment_μB_per_formula_unit": 5.0}, "list_of_orders": [{"order": "parallel spins", "energy_meV_per_magnetic_atom": 0}, {"order": "spins opposed in 1/3 of the Np–V pairs at 3.95 Å, none of the Np–Np pairs at 4.82 Å and 2/3 of the V–V pairs at 5.75 Å", "energy_meV_per_magnetic_atom": 14.2}, {"order": "spins opposed in 1/3 of the Np–V pairs at 3.95 Å, none of the Np–Np pairs at 4.82 Å and 1/3 of the V–V pairs at 5.75 Å", "energy_meV_per_magnetic_atom": 14.9}, {"order": "Np opposed to V (spins opposed in all of the Np–V pairs at 3.95 Å, none of the Np–Np pairs at 4.82 Å and none of the V–V pairs at 5.75 Å)", "energy_meV_per_magnetic_atom": 45}]}, "structure": {"cell": {"a": 5.432, "c": 9.634}, "sites": [["Pa", "2c", "1/3", "2/3", 0.25], ["Np", "2b", 0, 0, 0], ["V", "2d", "2/3", "1/3", 0.25], ["O", "12i", 0.0235, 0.3549, 0.6354]], "relaxed_in": "r²SCAN", "starting_structure": "a calculated one from the Alexandria database"}, "ground_state": {"method": "r²SCAN", "program": "dft", "energy_above_hull_meV_per_atom": 117}, "notes_on_the_results": {"notes": ["By their coarse meshes of k-points, the list's energies can be several meV off.", "This is the lowest state found from nine collinear starts. The list's distances and energies, per Np or V atom, are from rougher runs with fewer k-points, on the structure relaxed from parallel spins. With the two compared states relaxed and with the full k-points, the best other state of short period lies 11.4 meV per Np or V atom higher. An order that turns over less often, as with two layers up and two down, or unevenly, as with one spin in four, lies closer to parallel spins, at +10.0 meV per Np or V atom with the full k-points, but isn't counted as the best other state. The gap depends on the magnetic order: on the k-points of the final runs in r²SCAN, an order with opposed spins at +11.4 meV per Np or V atom has a gap about 0.4 eV wider than the given order's. The list leaves out further states, from +23 up."]}}